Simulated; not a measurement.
{"formula": "Ba6BiAs2Cl3", "space_group": "C2/m", "property": "orbital make-up of the electronic states", "method": {"name": "r²SCAN+rVV10, with Löwdin's projections of the states", "program": "our DFT code", "known_error": "In our tests on 61 crystals, our DFT code and VASP agreed within 0.05 eV on a centre and 1 point on a share nine times in ten, but another choice of orbitals often changes a share by 10 to 60% of itself, and typically moves a centre by 0.1 eV, or by 0.3 for an early metal's d and 0.7 for a metal's p."}, "notes": ["Our DFT code projects the states on free atoms' orbitals, made orthogonal by Löwdin's method, and our own script averages over energy, so counts and shares are approximate.", "A shell's centre is the mean energy of the middle 80% of its filled states, over all its element's atoms, and its marks are the means around their 10% and 90% points. Its count includes its share of the bonds, so a formally empty shell has one too.", "Energies are from the valence-band top, and states are counted down to −17 eV. A shell may have gaps between its marks, so its centre is a mean and needn't be a level. Weight in a distant band can pull a mark far out, and the centre too.", "The shares of the highest filled and the lowest empty state are means over any states that are degenerate with them. Those within 0.3 eV can differ, since a flatter band nearby can outweigh that state.", "The rest of the states lies in shells that aren't named, such as most elements' outer s, or in no orbital, as between the atoms. Most metals' empty p shells aren't projected on, so their neighbours' counts and shares take in part of that weight.", "The empty d shell of Ba is projected on for the shares, and not for the counts.", "The d shell of Ba is wide enough to take in part of the neighbours' states, so its weight in the filled states can be too high.", "These states are calculated without spin–orbit coupling, which would split Ba 5p and Bi 6p.", "The remaining notes are on the crystal's structure and ground state.", "Without spin–orbit coupling, the gap in r²SCAN+rVV10 of a compound of Pb, Bi or Po can be far wider than the real one, as it is in PbTe and Bi₂Te₃.", "With spin–orbit coupling a gap in r²SCAN+rVV10 is usually too narrow, so it needn't be nearer the real one than the gap without."], "values": {"filled_shells": {"Ba 5p": {"electrons_per_atom": 6.0, "centre_eV": -13.53, "lower_mark_eV": -13.8, "upper_mark_eV": -13.3}, "Bi 6s": {"electrons_per_atom": 1.8, "centre_eV": -9.19, "lower_mark_eV": -10.3, "upper_mark_eV": -9.1}, "Bi 6p": {"electrons_per_atom": 5.0, "centre_eV": -0.69, "lower_mark_eV": -1.6, "upper_mark_eV": -0.3}, "As 4s": {"electrons_per_atom": 1.8, "centre_eV": -8.86, "lower_mark_eV": -10.0, "upper_mark_eV": -8.8}, "As 4p": {"electrons_per_atom": 5.0, "centre_eV": -0.94, "lower_mark_eV": -1.4, "upper_mark_eV": -0.6}, "Cl 3p": {"electrons_per_atom": 5.8, "centre_eV": -5.13, "lower_mark_eV": -5.4, "upper_mark_eV": -4.9}}, "shares_within_0.3_eV_of_the_valence_band_top_percent": {"Bi 6p": 62, "Ba 5d": 32, "As 4p": 2, "Cl 3p": 1, "the rest": 3}, "shares_within_0.3_eV_of_the_conduction_band_bottom_percent": {"Ba 5d": 94, "As 4p": 1, "Bi 6p": 1, "Cl 3p": 1, "the rest": 3}, "shares_of_the_highest_filled_state_percent": {"Bi 6p": 68, "Ba 5d": 27, "Cl 3p": 2, "the rest": 2}, "shares_of_the_lowest_empty_state_percent": {"Ba 5d": 97, "the rest": 3}}, "structure": {"cell": {"a": 20.317, "b": 4.821, "c": 9.261, "beta": 99.42}, "sites": [["Ba", "4i", 0.1686, 0, 0.1036], ["Ba", "4i", 0.1716, 0, 0.5778], ["Ba", "4i", 0.4944, 0, 0.7419], ["Bi", "2a", 0, 0, 0], ["As", "4i", 0.3329, 0, 0.6596], ["Cl", "2c", 0, 0, 0.5], ["Cl", "4i", 0.3317, 0, 0.164]], "relaxed_in": "r²SCAN+rVV10", "starting_structure": "a calculated one from the Alexandria database"}, "ground_state": {"method": "r²SCAN+rVV10", "program": "our DFT code", "energy_above_hull_meV_per_atom": 42, "magnetic_order": "none"}, "notes_on_the_results": {"notes": ["The highest energy at which Ba 5p holds most of the states is −13.35 eV, and the next band begins 4.10 eV above that."]}, "run_times": {"this_property": ["Our DFT code, r²SCAN+rVV10 single point with density of states, 2 runs (12 atoms, 144 k-points, 864-point k-mesh for the density of states): 93 s to 2.0 min each on 16 vCPUs (Intel Xeon).", "Of these, the runs added for the analysis of the shells (methods run: r²SCAN+rVV10) used 25 vCPU-minutes.", "Of these, the runs added for the analysis of the band edges (methods run: r²SCAN+rVV10) used 33 vCPU-minutes.", "A calculation may also rest on runs that weren't added for it."]}}